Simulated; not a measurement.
{"formula": "La3Au2Sn2", "space_group": "C2/m", "property": "Mössbauer parameters", "of": {"nucleus": "119Sn"}, "method": {"name": "r²SCAN", "program": "dft", "known_error": "In our tests its isomer shifts missed 27 measured ones by 0.12 mm/s on average, and its splittings were typically a quarter off, and too large for tin(II)."}, "notes": ["The parameters are for atoms at rest. Velocities are for the γ ray of 23.87 keV. The splitting has the sign of eQVzz, for the excited level's tabulated quadrupole moment Q of −132 mb (Stone, IAEA, INDC(NDS)-0833, 2021).", "The isomer shift is against CaSnO₃ or SnO₂, from the density at the nucleus by a straight line that is fitted to the measured shifts of 27 sites. How well it ranks similar crystals hasn't been tested.", "Spin–orbit coupling is left out, which can move the gradients at and beside Au and Sn. In our tests it moved some heavy elements' by next to nothing, and Bi's in Bi₂Se₃ by over half."], "structure": {"cell": {"a": 11.826, "b": 4.626, "c": 7.904, "beta": 109.27}, "sites": [["La", "2a", 0, 0, 0], ["La", "4i", 0.1713, 0, 0.657], ["Au", "4i", 0.3222, 0, 0.0629], ["Sn", "4i", 0.4493, 0, 0.6577]], "relaxed_in": "r²SCAN", "starting_structure": "a calculated one from the Alexandria database"}, "values": {"sites": {"Sn": {"isomer_shift_mm_per_s": 1.95, "quadrupole_splitting_mm_per_s": -1.36, "Vzz_1e21_V_per_m2": 15.3, "asymmetry": 0.67, "Vzz_axis": "towards a neighbouring Sn"}}}, "ground_state": {"method": "r²SCAN", "program": "dft", "energy_above_hull_meV_per_atom": 22, "magnetic_order": "none"}, "notes_on_the_results": {"notes": ["By Löwdin's projections, Sn's valence shell holds 1.42 s and 3.09 p electrons, of which the p orbital along the axis of Vzz holds 0.89 electrons, and the two across it 1.10 each on average. These counts move charge from anions to cations, so they compare only between sites with like neighbours, and to about 0.03 electron. In our tests such counts followed large changes of a gradient, but not always those of about 10%. In a few test crystals an s electron was worth about +3.6 mm/s of shift, and a p electron −0.4."]}, "run_times": {"this_property": ["r²SCAN single point with electric field gradients, 2 runs (7 atoms): 12 s (972 k-points) and 35 s (1,944 k-points) on 16 vCPUs (AMD EPYC).", "r²SCAN single point (7 atoms, 480 k-points): 16 s on 16 vCPUs (AMD EPYC).", "Together these used 17 vCPU-minutes."]}}